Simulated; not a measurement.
{"formula": "Al2SiO", "space_group": "I-42d", "property": "electric field gradients and quadrupole couplings", "method": {"name": "r²SCAN", "program": "dft", "known_error": "In our tests on 74 crystals, 83 quadrupole couplings of various elements lay typically 10% from the measured ones, and within 25% four times in five, though small ones can be far off."}, "notes": ["The gradients are for atoms at rest. Vzz is the tensor's principal value of largest size. A coupling is the size of eQVzz/h, for the isotope's tabulated quadrupole moment Q (Stone, IAEA, INDC(NDS)-0833, 2021)."], "caution": "Some of these results are doubtful; see the notes after them.", "values": {"sites": {"Al": {"Vzz_1e21_V_per_m2": -3.7, "asymmetry": 0.05, "Vzz_axis": "at 85° to its shortest bond (to O)", "isotope": "27Al", "quadrupole_coupling_size_MHz": 13.1, "highest_NQR_line_MHz": 3.94}, "Si": {"Vzz_1e21_V_per_m2": -0.01}, "O": {"Vzz_1e21_V_per_m2": 3.57, "asymmetry": 0.0, "isotope": "17O", "quadrupole_coupling_size_MHz": 2.21, "highest_NQR_line_MHz": 0.662}}}, "structure": {"cell": {"a": 4.881, "c": 10.397}, "sites": [["Al", "8d", 0.3343, 0.25, 0.125], ["Si", "4a", 0, 0, 0], ["O", "4b", 0, 0, 0.5]], "relaxed_in": "r²SCAN", "starting_structure": "a guess, made by putting other elements into a known structure and scaling its cell"}, "ground_state": {"method": "r²SCAN", "program": "dft", "energy_above_hull_meV_per_atom": 430, "magnetic_order": "none"}, "notes_on_the_results": {"notes": ["Among the atoms of Al, Vzz lies along 4 different directions.", "By Löwdin's projections, Al's p orbital along the axis of Vzz holds 0.73 electrons, and the two across it 0.44 each on average. These counts move charge from anions to cations, so they compare only between sites with like neighbours, and to about 0.03 electron. In our tests such counts followed large changes of a gradient, but not always those of about 10%.", "At Si and O, a coarser mesh of k-points may change the gradient by up to a quarter, or by 0.04 × 10²¹ V/m² where it is small.", "At Si the asymmetry comes out as 0.00. Only Vzz is given as a value, and it shows only that the gradient is near zero, since in a metal so small a one may be mostly the k-mesh's noise.", "The remaining notes are on the crystal's structure and ground state.", "The crystal's relaxation moved far from the starting structure.", "The ground state's bands, in r²SCAN, touch or overlap only slightly, and that functional can close a real gap."]}, "run_times": {"this_property": ["r²SCAN single point with electric field gradients (8 atoms, 3,200 k-points): 8 s on 16 vCPUs (AMD EPYC).", "r²SCAN single point with electric field gradients (8 atoms, 1,600 k-points): 17 s on 4 vCPUs (AMD EPYC).", "r²SCAN single point (8 atoms, 800 k-points): 12 s on 4 vCPUs (AMD EPYC).", "Together these used 4.1 vCPU-minutes."]}}